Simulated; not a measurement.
{"formula": "TaRuAs", "space_group": "F-43m", "property": "spin–orbit splittings at the band edges", "method": {"name": "r²SCAN with spin–orbit coupling", "program": "dft", "known_error": "In our tests on 11 semiconductors with no atom heavier than tellurium, r²SCAN's split-off energies were typically 5% under the measured ones (in Carrier and Wei, arXiv:cond-mat/0403409), while its gaps are usually too narrow, and its spin splittings have had only one test against measurement (Sakano et al., arXiv:1205.3005)."}, "notes": ["The bands, and so the gap, were made self-consistent with spin–orbit coupling, with no atom moved.", "Coordinates of k are in the reciprocal axes of the conventional cell."], "structure": {"cell": {"a": 5.934}, "sites": [["Ta", "4a", 0, 0, 0], ["Ru", "4c", 0.25, 0.25, 0.25], ["As", "4b", 0.5, 0.5, 0.5]], "relaxed_in": "r²SCAN", "starting_structure": "a calculated one from the Alexandria database"}, "values": {"r²SCAN_gap_without_the_coupling_eV": 0.88, "r²SCAN_gap_with_the_coupling_eV": 0.86, "valence_top_at": "near k = (0.49, 0.49, 0.49)", "conduction_bottom_at": "X", "valence_spin_splitting_meV": 15, "valence_spin_splitting_coefficient_α_eV_Å": 0.29, "conduction_spin_splitting_meV": 0, "conduction_spin_splitting_coefficient_α_eV_Å": 0.06}, "ground_state": {"method": "r²SCAN", "program": "dft", "energy_above_hull_meV_per_atom": 0, "magnetic_order": "none"}, "notes_on_the_results": {"notes": ["Without the coupling, neither edge is a threefold level that lies clear of the other bands, so no split-off energy is given.", "Spins at the valence edge: the band's two branches lie 15 meV apart. The edge lies 0.025 Å⁻¹ from L, where time reversal makes them meet, and 4.0 meV higher than the band there. Near L they part by 2αk, with a linear coefficient α of 0.29 eV Å along [1 1 1] and next to nothing across it. The two branches carry next to no spin.", "Spins at the conduction edge: the band's two branches lie within 1 meV of each other. Near X they part by 2αk, with a linear coefficient α of 0.06 eV Å across [1 0 0] and next to nothing along it. The spins turn the opposite way to k as k goes round the point, in Dresselhaus's pattern. Their component along any one axis makes up at most 50% of their squared length, with each direction of k weighted by its splitting squared. The points that are equivalent to it, or nearly, have other axes, and over them all the share is 33%. Rashba's pattern makes up 0% of the spins' squared length, with the same weights.", "The remaining notes are on the crystal's structure and ground state.", "At its size, the gap in r²SCAN is typically 20 to 40% too narrow, by our tests, and can be under half the real one."]}, "run_times": {"this_property": ["r²SCAN+SOC single point with band energies (3 atoms, 7×7×7 k-mesh, with a search for the band edges over many further k-points): 11 s on 4 vCPUs (AMD EPYC)."]}}